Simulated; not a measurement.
{"formula": "BaPb2Ti2O7", "space_group": "R32", "property": "refractive index and optical absorption", "method": {"name": "r²SCAN by independent particles, moved to HSE06's gap, without excitons, local fields, phonons or spin–orbit coupling", "program": "dft", "known_error": "In our tests on 54 crystals with direct gaps over 1.2 eV, it missed the refractive index measured below the gap by 3% on average, while Abbe numbers were about a quarter too high, and absorption near the edge was often only half the measured."}, "notes": ["If p, d or f levels of Pb form a band edge, spin–orbit coupling mixes them, which can brighten a weak or forbidden transition, though not one that parity forbids.", "The onsets share the error of HSE06's gap. In our tests on 35 oxides of early transition metals to which it gave over 4 eV, HSE06's gap was always wider than the measured one, mostly an edge of absorption, by 1.0 eV on average.", "The remaining notes are on the crystal's structure and ground state.", "In a wide-gap oxide of Ti, V, Nb, Ta, Mo or W, the gap in r²SCAN is typically 0 to 15% below the measured edge of absorption, by our tests.", "With spin–orbit coupling a gap in r²SCAN is usually too narrow, so it needn't be nearer the real one than the gap without."], "caution": "Some of these results are doubtful; see the notes after them.", "structure": {"cell": {"a": 5.724, "c": 24.316}, "sites": [["Ba", "3a", 0, 0, 0], ["Pb", "6c", 0, 0, 0.2138], ["Ti", "6c", 0, 0, 0.4239], ["O", "3b", 0, 0, 0.5], ["O", "18f", 0.0132, 0.3895, 0.0682]], "relaxed_in": "r²SCAN", "starting_structure": "a calculated one from the Alexandria database"}, "values": {"refractive_index_at_long_wavelengths": 1.98, "electronic_permittivity": 3.91, "refractive_index_at_589_nm": 2.04, "refractive_index_at_589_nm_by_polarisation": {"across c": 2.08, "along c": 1.96}, "birefringence_at_long_wavelengths": 0.106, "birefringence_at_589_nm": 0.12, "abbe_number": 23, "onset_of_direct_absorption_at_1_per_μm_eV": 4.82, "onset_above_band_gap_eV": 0.57, "onset_of_direct_absorption_at_10_per_μm_eV": 4.86, "direct_absorption_at_589_nm_per_μm": 0, "efficiency_of_an_ideal_solar_cell_0.5_μm_thick_by_direct_absorption_percent": 0.0}, "ground_state": {"method": "r²SCAN", "program": "dft", "energy_above_hull_meV_per_atom": 74, "magnetic_order": "none"}, "notes_on_the_results": {"notes": ["Every transition is moved up by 0.71 eV, which makes the least direct gap 4.82 eV, as in HSE06. The band gap in HSE06 is 4.25 eV, and without phonons nothing is absorbed between the two.", "The transition across r²SCAN's least direct gap, at Γ, is weak: its Kane energy 2|p|²/m is 0.64 eV, as a mean over polarisations (0.96 across c and 0.00 along c). That is summed over the 2 transitions within about 0.03 eV of the lowest. The first transition at that point whose mean Kane energy is 1 eV or more lies 0.15 eV higher. But absorption is strong just above that gap, so the transition across the least direct gap doesn't describe the edge.", "The polarisations' onsets lie close together: their spread, from where one reaches 1 per μm to where all do, is 0.03 eV.", "Up to 12 eV, the mean ε₂, smoothed by 0.1 eV, has peaks of 3.9 at 5.2 eV, 6.3 at 7.3 eV, 6.0 at 8.3 eV and 5.2 at 9.5 eV.", "Spin–orbit coupling, which is left out, narrows the least direct gap by 0.38 eV, and may move the onsets by as much."]}, "run_times": {"this_property": ["HSE06 single point with band energies (12 atoms, 25 k-points, bands at 6 k-points): 17 s on 16 vCPUs (Intel Xeon).", "r²SCAN single point with independent-particle optics (12 atoms, 108 k-points, 113 bands, k·p interpolation between the k-points): 42 s on 4 vCPUs (Intel Xeon).", "r²SCAN single point with independent-particle optics (12 atoms, 108 k-points, 1 k-point for the optics, 40 empty bands): 31 s on 4 vCPUs (Intel Xeon).", "Together these used 9.4 vCPU-minutes."]}}